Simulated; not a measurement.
{"formula": "Cu6TaVS8", "space_group": "P-4m2", "property": "lattice thermal conductivity", "of": {"temperature_K": 600}, "method": {"name": "the phonons' Boltzmann equation with three-phonon, four-phonon and isotope scattering, and wave-like tunnelling between branches, on forces from r²SCAN", "program": "The DFT code, phono3py 4.13 and FourPhonon 1.3, with our own scripts for the force constants", "known_error": "In our test of r²SCAN near 300 K on 7 crystals with such strongly damped phonons, it was typically a factor of 1.4 from the measured value, and mostly too low."}, "notes": ["Ta and V are ordered here on sites with like surroundings, over which a real sample may mix them at random. The conductivity is the ordered model's. Scattering by disorder is left out, so the disordered alloy's may be several times lower, above all where it mixes unlike masses.", "The conductivity is a mean over directions, for the perfect lattice as it is at 0 K, whether or not that survives to this temperature.", "The force constants were fitted to the forces in 86 randomly displaced supercells, with Born charges found by perturbation theory with r²SCAN.", "The strongest bonds set the cubic forces' share, which says little of a loosely held atom.", "The carriers' medians are weighted by the heat that each mode carries, and that of the free path needn't be the product of the other two. These medians follow whichever modes still carry the heat, so more scattering can raise them.", "Branches are counted from the lowest at each wavevector.", "The phonons' mesh has 441 wavevectors, and a listed mode's share of the heat is that of all its equivalent wavevectors together. The modes nearest Γ also stand for the longer waves that the mesh misses, so their shares, and those of the lowest frequencies, depend on the mesh. The four-phonon rates are sampled at random, so the lifetime and share of a mode that is scattered mostly that way can be far off.", "Tunnelling between branches is in the conductivity, and is left out of the shares of the heat and of the medians.", "An element's sites are numbered in the order in which the structure lists them.", "Wavevectors q are in the reciprocal axes of the conventional cell.", "The values leave out spin–orbit coupling.", "The remaining notes are on the crystal's structure and ground state.", "r²SCAN puts Cu's and Ag's filled d levels too high, so such a compound's gap is typically 0.6 to 1.1 eV too narrow, and can close."], "caution": "Some of these results are doubtful; see the notes after them.", "structure": {"cell": {"a": 7.685, "c": 5.438}, "sites": [["Cu", "1a", 0, 0, 0], ["Cu", "1b", 0.5, 0.5, 0], ["Cu", "4i", 0.2461, 0.2461, 0.5], ["Ta", "1c", 0.5, 0.5, 0.5], ["V", "1d", 0, 0, 0.5], ["S", "4j", 0.2336, 0, 0.2647], ["S", "4k", 0.2546, 0.5, 0.2562]], "relaxed_in": "r²SCAN", "starting_structure": "a calculated one from the Materials Project"}, "values": {"conductivity_W_per_m_K": 2.5, "conductivity_by_axis_W_per_m_K": {"a": 2.4, "b": 2.4, "c": 2.5}, "isotopically_pure_conductivity_W_per_m_K": 2.5, "conductivity_in_100_nm_grains_W_per_m_K": 1.5, "conductivity_by_axis_within_one_100_nm_grain_W_per_m_K": {"a": 1.5, "b": 1.5, "c": 1.5}, "frequency_below_which_heat_is_carried_in_100_nm_grains_cm-1": {"50%": 44, "90%": 71}, "percent_of_heat_by_the_lowest_three_branches_in_100_nm_grains": 76, "lattice_thermal_diffusivity_mm2_per_s": 1.2, "isochoric_heat_capacity_MJ_per_m3_K": 2.0, "heat_carriers": {"median_free_path_nm": 41, "median_speed_km_per_s": 2.1, "median_lifetime_ps": 14, "percent_of_heat_capacity_that_carries_half_the_heat": 0.34}, "frequency_below_which_heat_is_carried_cm-1": {"50%": 35, "90%": 63}, "percent_of_heat_by_frequency_cm-1": {"0 to 20": 29, "20 to 30": 13, "30 to 40": 19, "40 to 50": 14, "50 to 60": 12, "60 to 70": 5, "70 to 80": 4, "over 80": 3}, "percent_of_heat_by_branch": {"1": 36, "2": 30, "3": 19, "4": 6, "5": 4, "6": 2, "7 to 48": 4}, "modes_that_carry_the_most_heat": [{"branch": 1, "at": "q = (1/7, 0, 0)", "equivalent_wavevectors": 4, "frequency_cm-1": 13, "speed_km_per_s": 2.1, "lifetime_ps": 260, "percent_of_heat": 10.3}, {"branch": 2, "at": "q = (0, 0, 1/9)", "equivalent_wavevectors": 2, "frequency_cm-1": 14, "speed_km_per_s": 2.0, "lifetime_ps": 200, "percent_of_heat": 4.2}, {"branch": 1, "at": "q = (0, 0, 1/9)", "equivalent_wavevectors": 2, "frequency_cm-1": 14, "speed_km_per_s": 2.0, "lifetime_ps": 200, "percent_of_heat": 4.2}, {"branch": 3, "at": "q = (1/7, 0, 1/9)", "equivalent_wavevectors": 8, "frequency_cm-1": 37, "speed_km_per_s": 3.8, "lifetime_ps": 16, "percent_of_heat": 3.9}, {"branch": 3, "at": "q = (1/7, 0, 0)", "equivalent_wavevectors": 4, "frequency_cm-1": 26, "speed_km_per_s": 4.0, "lifetime_ps": 27, "percent_of_heat": 3.8}, {"branch": 1, "at": "q = (1/7, 0, 1/9)", "equivalent_wavevectors": 8, "frequency_cm-1": 23, "speed_km_per_s": 2.5, "lifetime_ps": 36, "percent_of_heat": 3.8}, {"branch": 2, "at": "q = (1/7, 1/7, 0)", "equivalent_wavevectors": 4, "frequency_cm-1": 19, "speed_km_per_s": 2.0, "lifetime_ps": 110, "percent_of_heat": 3.4}, {"branch": 2, "at": "q = (1/7, 0, 0)", "equivalent_wavevectors": 4, "frequency_cm-1": 18, "speed_km_per_s": 2.9, "lifetime_ps": 44, "percent_of_heat": 3.3}], "heat_capacity_weighted_anharmonic_linewidth_percent_of_frequency": 5.5, "that_linewidth_without_four_phonon_scattering_percent": 3.1, "cubic_forces_at_classical_thermal_displacements_percent_of_harmonic": 27, "four_phonon_percent_of_heat_carrying_phonons_scattering": 19, "tunnelling_percent_of_conductivity": 6}, "ground_state": {"method": "r²SCAN", "program": "dft", "energy_above_hull_meV_per_atom": 0, "magnetic_order": "none"}, "notes_on_the_results": {"notes": ["The conductivity would be 25% higher without four-phonon scattering, and unchanged in the relaxation-time approximation.", "Our own correction for the longest sound waves, which phono3py's mesh samples poorly, gives 18% of the conductivity.", "The grains' walls are taken to scatter every phonon. The conductivity in grains includes 0.14 W/(m K) of tunnelling, which was calculated again with the walls' scattering added to the modes' widths. The values by axis within one grain include tunnelling.", "Tunnelling isn't calculated again for the mean values without four-phonon scattering and with one isotope of each element, but is held at 0.14 W/(m K).", "By the fitted force constants, the lowest optical mode at Γ is 46 cm⁻¹, moving the atoms mostly perpendicular to c, with 75% of its kinetic energy on Cu (75% on Cu3) and 25% on S (13% on S2 and 12% on S1); and the lowest mode of the waves that double the cell, at X, is 42 cm⁻¹, moving the atoms mostly along c, with 38% of its kinetic energy on Cu (24% on Cu3 and 13% on Cu2), 38% on Ta and 23% on S (21% on S2). A mode can be low because its atoms are heavy, so these shares needn't show which atom is held most loosely.", "At 600 K its phonons are strongly damped. Heat then also shifts their frequencies, which is left out, and can change the value by a third or more.", "A separate calculation of its harmonic spectrum, by frozen waves, found no imaginary mode at its own wavevectors."]}, "run_times": {"this_property": ["Drawing of randomly displaced supercells: 1 s on 4 vCPUs (Intel Xeon).", "r²SCAN single point, 90 runs: from 11 s (48 atoms, 6 k-points) to 60 s (80 atoms, 12 k-points) on 16 vCPUs (AMD EPYC), summing to 34 min.", "r²SCAN DFPT permittivity and Born charges with their ground state (16 atoms, 72 k-points, further k-points of its own for the field's response): 25 s on 16 vCPUs (AMD EPYC).", "phono3py and FourPhonon, phonon Boltzmann transport with three-phonon scattering and randomly sampled four-phonon processes, after a fit of force constants to given forces (16 atoms, 441 three-phonon q-points): 2.4 min on 16 vCPUs (AMD EPYC).", "Together these used 9.8 vCPU-hours."]}}